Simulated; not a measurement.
{"formula": "TlIr(SO4)2", "space_group": "P-3", "property": "effective masses", "method": {"name": "r²SCAN without spin–orbit coupling or phonons, as the bare bands' conductivity masses, averaged over each edge's carriers at 300 K", "program": "The DFT code and BoltzTraP2 26.3.1"}, "notes": ["A carrier's mass is the harmonic mean over directions.", "The distance to the next band is the least at one k-point, among the states within 0.1 eV of the edge.", "Spin–orbit coupling on its heavy atoms can change the masses markedly.", "Values are capped at 50 mₑ. A heavier mass is only rough, and the interpolation's noise can make it far too light.", "Coordinates of k are in the reciprocal axes of the conventional cell.", "The remaining notes are on the crystal's structure and ground state.", "In our tests on compounds of Rh, Ir, Pd, Pt or Au with oxygen or a halogen, the gap in r²SCAN was typically 30 to 50% narrower than HSE06's, which may itself be too wide."], "caution": "Some of these results are doubtful; see the notes after them.", "values": {"electron_mass_mₑ": 7.8, "electron_masses_by_direction_mₑ": {"in the ab plane": 6.9, "along c": 11}, "electron_density_of_states_mass_mₑ": 17, "effective_density_of_conduction_states_at_300_K_per_cm3": 1.7e+21, "conduction_bottom_at": "near k = (0.15, 0.22, 0.14)", "distance_to_the_next_conduction_band_eV": 0.0, "hole_mass_mₑ": 30, "hole_masses_by_direction_mₑ": {"in the ab plane": 25, "along c": "over 50"}, "hole_density_of_states_mass_mₑ": 29, "effective_density_of_valence_states_at_300_K_per_cm3": 3.9e+21, "valence_top_at": "near k = (0.42, −0.31, 0.2)", "distance_to_the_next_valence_band_eV": 0.28}, "structure": {"cell": {"a": 4.744, "c": 8.579}, "sites": [["Tl", "1a", 0, 0, 0], ["Ir", "1b", 0, 0, 0.5], ["S", "2d", "1/3", "2/3", 0.2972], ["O", "2d", "1/3", "2/3", 0.1274], ["O", "6g", 0.0449, 0.3598, 0.3535]], "relaxed_in": "r²SCAN", "starting_structure": "a calculated one from the Open Quantum Materials Database"}, "ground_state": {"method": "r²SCAN", "program": "dft", "energy_above_hull_meV_per_atom": 0, "magnetic_order": "none"}, "notes_on_the_results": {"notes": ["Holes, whose edge lies at a point near k = (0.42, −0.31, 0.2): 24.6 mₑ in the ab plane and 56 along c, with a harmonic mean of 30.2. Their density-of-states mass, with all bands and valleys, is 29.0 mₑ. At the edge's own wavevector, the next band lies 0.39 eV lower. Among the states within 0.1 eV of the edge, that vertical distance falls to about 0.28 eV."], "on_the_method": {"known_error": "We have no test on bands as narrow as its electrons' and holes', whose masses depend strongly on the functional, and whose real carriers often hop as small polarons."}}, "run_times": {"this_property": ["r²SCAN single point with band energies, 3 runs (12 atoms, 75 k-points): from 4 s (bands at 2 k-points) to 11 s (bands at 68 k-points) on 4 vCPUs (Intel Xeon), summing to 21 s.", "r²SCAN single point with band energies, 3 runs (12 atoms, 75 k-points): from 7 s (bands at 288 k-points) to 11 s (bands at 320 k-points) on 16 vCPUs (Intel Xeon), summing to 26 s.", "BoltzTraP2, band interpolation and Boltzmann transport (12 atoms, 5 bands, 339 irreducible k-points): 7 s on 4 vCPUs (Intel Xeon).", "Together these used 8.8 vCPU-minutes."]}}